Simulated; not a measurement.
{"formula": "CuPtSe4", "space_group": "P2/m", "property": "electric field gradients and quadrupole couplings", "method": {"name": "r²SCAN", "program": "dft", "known_error": "In our tests on 74 crystals, 83 quadrupole couplings of various elements lay typically 10% from the measured ones, and within 25% four times in five, though small ones can be far off."}, "notes": ["The gradients are for atoms at rest. Vzz is the tensor's principal value of largest size. A coupling is the size of eQVzz/h, for the isotope's tabulated quadrupole moment Q (Stone, IAEA, INDC(NDS)-0833, 2021). A site's number counts its element's sites in the structure's order.", "Spin–orbit coupling is left out, which can move the gradients at and beside Pt. In our tests it moved some heavy elements' by next to nothing, and Bi's in Bi₂Se₃ by over half."], "caution": "Some of these results are doubtful; see the notes after them.", "structure": {"cell": {"a": 4.88, "b": 3.672, "c": 6.978, "beta": 92.9}, "sites": [["Cu", "1a", 0, 0, 0], ["Pt", "1f", 0, 0.5, 0.5], ["Se", "2m", 0.302, 0, 0.3815], ["Se", "2n", 0.2149, 0.5, 0.8368]], "relaxed_in": "r²SCAN", "starting_structure": "a calculated one from the Alexandria database"}, "values": {"sites": {"Cu": {"Vzz_1e21_V_per_m2": 2.49, "asymmetry": 0.24, "Vzz_axis": "at 88° to its shortest bond (to Se)", "isotope": "63Cu", "quadrupole_coupling_size_MHz": 13.3, "highest_NQR_line_MHz": 6.7}, "Pt": {"Vzz_1e21_V_per_m2": null}, "Se1": {"Vzz_1e21_V_per_m2": 29.0, "asymmetry": 0.39}, "Se2": {"Vzz_1e21_V_per_m2": 15.4, "asymmetry": 0.47}}}, "ground_state": {"method": "r²SCAN", "program": "dft", "energy_above_hull_meV_per_atom": 63, "magnetic_order": "none"}, "notes_on_the_results": {"notes": ["In 10²¹ V/m², Vzz comes out as −5.66 (asymmetry 0.81) at Pt. That isn't given as a value, since it's what is left of large parts that cancel, on which our codes have disagreed.", "By Löwdin's projections, Cu's d orbitals hold 9.62 electrons, and dxy + dx²−y² − (dxz + dyz)/2 − dz² is −0.20, with z along the axis of Vzz. These counts move charge from anions to cations, so they compare only between sites with like neighbours, and to about 0.03 electron. A positive imbalance makes Vzz more positive, but uneven p orbitals, which aren't counted, often outweigh it.", "At Se1 and Se2, a coarser mesh of k-points may change the gradient by up to a quarter, or by 0.04 × 10²¹ V/m² where it is small.", "Where the asymmetry is near 1, Vzz's sign and axis say little."]}, "run_times": {"this_property": ["r²SCAN single point with electric field gradients, 2 runs (6 atoms): 17 s (1,512 k-points) and 28 s (2,992 k-points) on 16 vCPUs (AMD EPYC).", "r²SCAN single point (6 atoms, 672 k-points): 51 s on 4 vCPUs (AMD EPYC).", "Together these used 15 vCPU-minutes."]}}